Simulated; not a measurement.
{"material": "amorphous Si₀.₆Ti₀.₄O₂ on Si", "family": "amorphous insulators on silicon, germanium and other cubic channels", "design": {"channel": "Si", "host": "Si", "guest": "Ti", "share": 0.4, "nitrogen": 0}, "what": "one periodic stack of amorphous Si₀.₆Ti₀.₄O₂ and Si(001), with two interfaces", "formula": "Ti16O96Si112", "method": "A stack is periodic, with two abrupt interfaces on Si(001), and has no native oxide, interlayer, hydrogen or fixed charge. The insulator has just enough extra anions to take the electrons of the faces' cut bonds. The insulator was melted and quenched between the faces by the learned potential PET-MAD, with every mass set to 25 u, under restraints that keep the channel whole, its back bonds free of anions, the anions apart and the film unpolarised. Then r²SCAN relaxed it for up to about eight steps at one k-point, with the channel's inner planes held, and lined up the two sides by the potentials at their atoms. The insulator's edges are medians over 6 cells of the glass alone, which PET-MAD quenched and r²SCAN relaxed. They are from PBE0 with 1/ε∞ of exact exchange, in one snapshot of PET-MAD's zero-point and 300 K vibrations. The channel's edges are HSE06's at r²SCAN's lattice, with the valence edge raised as spin–orbit coupling raises r²SCAN's. The code is our DFT code, but for the channel's lattice and spin–orbit shift and the glass's ε∞, which are VASP's.", "check_against_measurements": {"summary": "This method failed its check, against internal photoemission from one group on 12 channels and photoemission from seven groups on silicon. Between channels, a change in the insulator's conduction edge over the channel's valence edge was 0.68 eV off (root mean square), where 0.5 was allowed and predicting no change gives 0.70. A change of insulator was 0.69 eV off for electrons, against 0.64, and 0.87 for holes, against 0.92. Without silica, both were about twice as far off as predicting no change. Against internal photoemission, the conduction edges of insulators other than silica lay 0.5 eV too low on silicon, on average, and 0.5 eV too high on germanium. Barriers for holes were 0.7 eV too high on average, and Al₂O₃'s and HfO₂'s on silicon 0.9 to 2.3 eV too high. Nine of the alloy channels weren't compared, SiGe among them. The channel's gap, which the barrier for electrons subtracts, is unchecked, as are the density, the permittivity and the bonds.", "properties": {}}, "caveats": ["The potential feels no long-range field, and it sets where the ions near the interface end up, and so the interface's dipole. Melting eight pairs again in r²SCAN moved their mean barriers by up to 0.7 eV, and the standard errors leave that out.", "A stack has a gap if r²SCAN gives it over 0.3 eV at its one k-point. The others are averaged in, and the mean is unsound if they are the majority.", "By our own rule, a cell is partly crystallised if its cations' strongest Bragg peak is over half a perfect crystal's. Glassy ones have 0.15 to 0.4 of it, and some lie between.", "The hybrid's gaps of these glasses can miss those of real films by about 2 eV either way. Silica's is 9.9 eV against a measured 8.9 (Afanas'ev and Stesmans, 2000)."], "against_photoemission": "This very pair wasn't compared. In the check's Si₀.₆Hf₀.₄O₂ on Si, the insulator's conduction edge over the channel's valence edge is 0.28 eV above one group's measured value, and the barrier for holes is 1.22 eV above one group's measured value. In the check's SiO₂ on Si, the insulator's conduction edge over the channel's valence edge is 0.11 eV below the median of 3 series of measurements (whose values span 0.2 eV), and the barrier for holes is 1.13 eV above the median of 5 series of measurements (whose values span 0.5 eV). This design may miss by another amount.", "this_stack": {"electron_barrier_ev": 1.276, "hole_barrier_ev": 4.671, "r2scan_gap_at_one_k_point_ev": 0.562}, "mean_of_all_stacks": {"electron_barrier_ev": null, "hole_barrier_ev": null, "percent_with_a_gap": 40.0}, "partly_crystallised": false, "strongest_bragg_peak_of_the_cations": 0.324, "mean_atom_of_the_channel_faces": {"bonds_to_insulator_anions": 2.0, "bonds_to_insulator_cations": 0.0, "bonds_along_the_face": 0.0, "share_with_under_four_bonds": 0.0}, "largest_force_left_ev_angstrom": 0.05, "quench_ps": 13.8, "structure_from_learned_potential": {"lattice_angstrom": [[10.88, 0.0, 0.0], [0.0, 10.88, 0.0], [0.0, 0.0, 32.166]], "sites_fractional": [["Si", 0.0192, 0.009, 0.4238], ["Si", 0.2114, 0.2253, 0.42], ["Si", 0.025, 0.519, 0.4198], ["Si", 0.2365, 0.7219, 0.4181], ["Si", 0.5095, 0.0132, 0.4266], ["Si", 0.7229, 0.2157, 0.4272], ["Si", 0.522, 0.5163, 0.4208], ["Si", 0.7099, 0.7359, 0.42], ["Si", 0.1154, 0.3697, 0.3772], ["Si", 0.3702, 0.1236, 0.3834], ["Si", 0.1269, 0.8719, 0.3803], ["Si", 0.3765, 0.6146, 0.3776], ["Si", 0.6292, 0.3671, 0.3828], ["Si", 0.8694, 0.1156, 0.3838], ["Si", 0.6091, 0.8768, 0.3788], ["Si", 0.8703, 0.6286, 0.3831], ["Si", 0.9886, 0.243, 0.3382], ["Si", 0.2512, 0.9987, 0.3387], ["Si", 0.9965, 0.7498, 0.3389], ["Si", 0.2472, 0.493, 0.3369], ["Si", 0.4971, 0.249, 0.34], ["Si", 0.7468, 0.9961, 0.3389], ["Si", 0.4939, 0.7474, 0.3366], ["Si", 0.7513, 0.4974, 0.3398], ["Si", 0.125, 0.125, 0.2959], ["Si", 0.375, 0.375, 0.2959], ["Si", 0.125, 0.625, 0.2959], ["Si", 0.375, 0.875, 0.2959], ["Si", 0.625, 0.125, 0.2959], ["Si", 0.875, 0.375, 0.2959], ["Si", 0.625, 0.625, 0.2959], ["Si", 0.875, 0.875, 0.2959], ["Si", 0.0, 0.0, 0.2537], ["Si", 0.25, 0.25, 0.2537], ["Si", 0.0, 0.5, 0.2537], ["Si", 0.25, 0.75, 0.2537], ["Si", 0.5, 0.0, 0.2537], ["Si", 0.75, 0.25, 0.2537], ["Si", 0.5, 0.5, 0.2537], ["Si", 0.75, 0.75, 0.2537], ["Si", 0.125, 0.375, 0.2114], ["Si", 0.375, 0.125, 0.2114], ["Si", 0.125, 0.875, 0.2114], ["Si", 0.375, 0.625, 0.2114], ["Si", 0.625, 0.375, 0.2114], ["Si", 0.875, 0.125, 0.2114], ["Si", 0.625, 0.875, 0.2114], ["Si", 0.875, 0.625, 0.2114], ["Si", 0.0, 0.25, 0.1691], ["Si", 0.25, 0.0, 0.1691], ["Si", 0.0, 0.75, 0.1691], ["Si", 0.25, 0.5, 0.1691], ["Si", 0.5, 0.25, 0.1691], ["Si", 0.75, 0.0, 0.1691], ["Si", 0.5, 0.75, 0.1691], ["Si", 0.75, 0.5, 0.1691], ["Si", 0.125, 0.125, 0.1268], ["Si", 0.375, 0.375, 0.1268], ["Si", 0.125, 0.625, 0.1268], ["Si", 0.375, 0.875, 0.1268], ["Si", 0.625, 0.125, 0.1268], ["Si", 0.875, 0.375, 0.1268], ["Si", 0.625, 0.625, 0.1268], ["Si", 0.875, 0.875, 0.1268], ["Si", 0.0066, 0.0005, 0.0864], ["Si", 0.2465, 0.25, 0.0845], ["Si", 0.9998, 0.5005, 0.0828], ["Si", 0.2551, 0.746, 0.084], ["Si", 0.4952, 0.0079, 0.0867], ["Si", 0.7449, 0.256, 0.084], ["Si", 0.5099, 0.4976, 0.0825], ["Si", 0.7502, 0.7438, 0.085], ["Si", 0.1284, 0.3749, 0.0405], ["Si", 0.3716, 0.1279, 0.0422], ["Si", 0.1336, 0.8795, 0.0439], ["Si", 0.3907, 0.6286, 0.0412], ["Si", 0.631, 0.3763, 0.0345], ["Si", 0.8844, 0.1351, 0.0484], ["Si", 0.6259, 0.8832, 0.0496], ["Si", 0.8688, 0.6188, 0.039], ["Si", 0.9809, 0.2646, 1.0], ["Si", 0.2726, 0.9839, 0.9985], ["Si", 0.9797, 0.7775, 0.0081], ["Si", 0.2845, 0.4787, 0.0032], ["Si", 0.4759, 0.2636, 0.9978], ["Si", 0.7768, 0.9887, 0.0129], ["Si", 0.4914, 0.7915, 0.0032], ["Si", 0.7796, 0.4772, 0.9863], ["O", 0.9206, 0.8156, 0.8584], ["Si", 0.9262, 0.8592, 0.5893], ["O", 0.7821, 0.2643, 0.4707], ["Si", 0.6245, 0.0268, 0.7971], ["O", 0.8774, 0.5613, 0.859], ["O", 0.0162, 0.3567, 0.6077], ["O", 0.2038, 0.7204, 0.5633], ["Si", 0.2009, 0.8711, 0.5638], ["Ti", 0.6806, 0.2621, 0.7413], ["Si", 0.8418, 0.5477, 0.7516], ["O", 0.4979, 0.9328, 0.7224], ["O", 0.8846, 0.3683, 0.9827], ["O", 0.9316, 0.7435, 0.6213], ["Si", 0.4237, 0.9912, 0.6091], ["O", 0.5462, 0.5426, 0.675], ["Ti", 0.2454, 0.7524, 0.8571], ["Si", 0.1343, 0.4306, 0.6235], ["Ti", 0.0425, 0.2553, 0.8455], ["O", 0.0209, 0.9585, 0.921], ["O", 0.4317, 0.0566, 0.654], ["O", 0.3801, 0.6409, 0.622], ["Si", 0.0259, 0.5512, 0.8621], ["O", 0.2657, 0.9178, 0.8469], ["O", 0.0514, 0.7785, 0.7003], ["Si", 0.4179, 0.8234, 0.7406], ["Si", 0.9809, 0.3272, 0.7489], ["O", 0.513, 0.181, 0.9567], ["O", 0.5718, 0.296, 0.7819], ["O", 0.132, 0.0516, 0.7308], ["O", 0.0254, 0.1805, 0.9608], ["Ti", 0.9808, 0.6613, 0.6686], ["O", 0.6049, 0.6173, 0.5876], ["O", 0.2661, 0.109, 0.798], ["O", 0.4651, 0.0947, 0.5751], ["Si", 0.9, 0.9137, 0.8955], ["O", 0.6391, 0.6201, 0.8238], ["O", 0.2201, 0.0428, 0.9548], ["O", 0.8449, 0.8335, 0.5477], ["O", 0.112, 0.1615, 0.8864], ["O", 0.3622, 0.7377, 0.7046], ["O", 0.4533, 0.9533, 0.4693], ["O", 0.6169, 0.3, 0.5285], ["Ti", 0.6065, 0.4413, 0.8064], ["Si", 0.1911, 0.1579, 0.7583], ["O", 0.0731, 0.2401, 0.782], ["O", 0.3081, 0.882, 0.7693], ["Ti", 0.6097, 0.4898, 0.6252], ["Si", 0.93, 0.5349, 0.5033], ["O", 0.807, 0.4627, 0.5174], ["Si", 0.1372, 0.6451, 0.9393], ["O", 0.8645, 0.9751, 0.6114], ["O", 0.9539, 0.4599, 0.7696], ["O", 0.7434, 0.5242, 0.9401], ["O", 0.38, 0.8829, 0.9873], ["O", 0.5835, 0.9651, 0.9163], ["Si", 0.3699, 0.8527, 0.4948], ["O", 0.5021, 0.7403, 0.7709], ["O", 0.2739, 0.2481, 0.7299], ["O", 0.65, 0.0869, 0.7511], ["O", 0.1164, 0.1185, 0.4363], ["O", 0.9045, 0.9918, 0.6923], ["Ti", 0.0189, 0.9279, 0.7249], ["Ti", 0.8472, 0.8168, 0.8061], ["Si", 0.7601, 0.3191, 0.5172], ["O", 0.7953, 0.8625, 0.9265], ["O", 0.3642, 0.3166, 0.5375], ["O", 0.9875, 0.4576, 0.4645], ["O", 0.6821, 0.0092, 0.663], ["O", 0.5131, 0.87, 0.6063], ["O", 0.2099, 0.4843, 0.5848], ["O", 0.2257, 0.5569, 0.9655], ["O", 0.9681, 0.9398, 0.4653], ["O", 0.2963, 0.4823, 0.7063], ["O", 0.7192, 0.4615, 0.7582], ["O", 0.4645, 0.4599, 0.4631], ["Si", 0.0961, 0.0849, 0.9302], ["O", 0.4446, 0.7705, 0.5284], ["O", 0.8575, 0.2542, 0.7396], ["Ti", 0.5562, 0.0653, 0.6927], ["O", 0.5195, 0.3583, 0.6082], ["O", 0.8562, 0.0359, 0.8716], ["O", 0.5862, 0.7685, 0.9649], ["O", 0.7323, 0.8238, 0.461], ["O", 0.456, 0.5112, 0.7987], ["Si", 0.7742, 0.1562, 0.8646], ["O", 0.6799, 0.1303, 0.828], ["Ti", 0.8686, 0.8285, 0.4923], ["O", 0.6435, 0.7178, 0.8913], ["Ti", 0.3884, 0.5969, 0.6769], ["O", 0.076, 0.4122, 0.8494], ["O", 0.0595, 0.9049, 0.5719], ["O", 0.0926, 0.5491, 0.6516], ["Ti", 0.8618, 0.3042, 0.6079], ["O", 0.8791, 0.2575, 0.8515], ["O", 0.6194, 0.6237, 0.4345], ["Si", 0.8237, 0.0412, 0.6536], ["O", 0.5961, 0.2368, 0.6952], ["O", 0.1166, 0.6506, 0.8393], ["O", 0.6975, 0.1861, 0.9061], ["O", 0.2866, 0.9333, 0.5992], ["O", 0.9076, 0.6707, 0.484], ["O", 0.7163, 0.0642, 0.9747], ["Ti", 0.495, 0.2575, 0.5647], ["O", 0.8432, 0.1862, 0.6465], ["Si", 0.6492, 0.8282, 0.9236], ["Ti", 0.4776, 0.7229, 0.5837], ["O", 0.7037, 0.9015, 0.8038], ["O", 0.043, 0.7269, 0.9658], ["O", 0.4816, 0.0028, 0.8104], ["O", 0.3771, 0.3721, 0.9841], ["O", 0.2473, 0.5437, 0.5085], ["O", 0.9534, 0.9074, 0.7758], ["O", 0.0736, 0.351, 0.7108], ["O", 0.2233, 0.7361, 0.912], ["O", 0.2547, 0.9182, 0.5191], ["O", 0.1313, 0.621, 0.4304], ["Si", 0.1704, 0.5813, 0.5495], ["O", 0.6157, 0.1144, 0.4391], ["O", 0.8444, 0.6747, 0.7774], ["O", 0.8803, 0.8871, 0.9997], ["O", 0.7657, 0.4306, 0.6237], ["O", 0.2527, 0.3041, 0.4601], ["O", 0.2216, 0.3368, 0.6496], ["Si", 0.497, 0.6513, 0.8106], ["O", 0.8349, 0.252, 0.5544], ["O", 0.8699, 0.5829, 0.703], ["O", 0.0548, 0.5558, 0.9113], ["O", 0.0245, 0.5589, 0.5411], ["O", 0.6546, 0.4212, 0.8616], ["Si", 0.6229, 0.0972, 0.9375], ["Ti", 0.3332, 0.409, 0.4931], ["Si", 0.2212, 0.3569, 0.6998], ["O", 0.3085, 0.7675, 0.4591], ["Ti", 0.7202, 0.5638, 0.8811], ["Si", 0.335, 0.9783, 0.8072], ["O", 0.3974, 0.7007, 0.8443]]}, "structure_after_r2scan": {"lattice_angstrom": [[10.88, 0.0, 0.0], [0.0, 10.88, 0.0], [0.0, 0.0, 32.166]], "sites_fractional": [["Si", 0.0225, 0.009, 0.4226], ["Si", 0.2129, 0.2254, 0.4193], ["Si", 0.0273, 0.5195, 0.4187], ["Si", 0.2377, 0.7218, 0.4173], ["Si", 0.5112, 0.0145, 0.4254], ["Si", 0.725, 0.2143, 0.4258], ["Si", 0.5241, 0.5168, 0.4203], ["Si", 0.7115, 0.7353, 0.4196], ["Si", 0.1171, 0.3697, 0.3768], ["Si", 0.3715, 0.1244, 0.3831], ["Si", 0.1294, 0.8719, 0.3798], ["Si", 0.378, 0.6147, 0.3776], ["Si", 0.6306, 0.3673, 0.3827], ["Si", 0.871, 0.1146, 0.3833], ["Si", 0.6106, 0.8766, 0.3787], ["Si", 0.8717, 0.6288, 0.383], ["Si", 0.9896, 0.2431, 0.3378], ["Si", 0.2523, 0.9995, 0.3383], ["Si", 0.9975, 0.75, 0.3386], ["Si", 0.2481, 0.4938, 0.3366], ["Si", 0.4981, 0.2495, 0.3396], ["Si", 0.7472, 0.9962, 0.3384], ["Si", 0.4947, 0.7476, 0.3364], ["Si", 0.7519, 0.4981, 0.3395], ["Si", 0.125, 0.125, 0.2959], ["Si", 0.375, 0.375, 0.2959], ["Si", 0.125, 0.625, 0.2959], ["Si", 0.375, 0.875, 0.2959], ["Si", 0.625, 0.125, 0.2959], ["Si", 0.875, 0.375, 0.2959], ["Si", 0.625, 0.625, 0.2959], ["Si", 0.875, 0.875, 0.2959], ["Si", 0.0, 0.0, 0.2537], ["Si", 0.25, 0.25, 0.2537], ["Si", 0.0, 0.5, 0.2537], ["Si", 0.25, 0.75, 0.2537], ["Si", 0.5, 0.0, 0.2537], ["Si", 0.75, 0.25, 0.2537], ["Si", 0.5, 0.5, 0.2537], ["Si", 0.75, 0.75, 0.2537], ["Si", 0.125, 0.375, 0.2114], ["Si", 0.375, 0.125, 0.2114], ["Si", 0.125, 0.875, 0.2114], ["Si", 0.375, 0.625, 0.2114], ["Si", 0.625, 0.375, 0.2114], ["Si", 0.875, 0.125, 0.2114], ["Si", 0.625, 0.875, 0.2114], ["Si", 0.875, 0.625, 0.2114], ["Si", 0.0, 0.25, 0.1691], ["Si", 0.25, 0.0, 0.1691], ["Si", 0.0, 0.75, 0.1691], ["Si", 0.25, 0.5, 0.1691], ["Si", 0.5, 0.25, 0.1691], ["Si", 0.75, 0.0, 0.1691], ["Si", 0.5, 0.75, 0.1691], ["Si", 0.75, 0.5, 0.1691], ["Si", 0.125, 0.125, 0.1268], ["Si", 0.375, 0.375, 0.1268], ["Si", 0.125, 0.625, 0.1268], ["Si", 0.375, 0.875, 0.1268], ["Si", 0.625, 0.125, 0.1268], ["Si", 0.875, 0.375, 0.1268], ["Si", 0.625, 0.625, 0.1268], ["Si", 0.875, 0.875, 0.1268], ["Si", 0.0059, 0.0015, 0.0868], ["Si", 0.2458, 0.2502, 0.0846], ["Si", 0.9997, 0.5, 0.0826], ["Si", 0.2552, 0.7462, 0.0842], ["Si", 0.4963, 0.0066, 0.0865], ["Si", 0.7451, 0.256, 0.0842], ["Si", 0.5085, 0.4984, 0.0823], ["Si", 0.7498, 0.7443, 0.0846], ["Si", 0.1275, 0.3742, 0.0399], ["Si", 0.3704, 0.1264, 0.0427], ["Si", 0.1337, 0.881, 0.0448], ["Si", 0.3882, 0.6282, 0.0405], ["Si", 0.6302, 0.3758, 0.0346], ["Si", 0.8835, 0.1345, 0.0483], ["Si", 0.6264, 0.8836, 0.0482], ["Si", 0.8694, 0.6193, 0.0385], ["Si", 0.9788, 0.2643, 1.0], ["Si", 0.2711, 0.9837, 0.9988], ["Si", 0.9831, 0.7779, 0.0089], ["Si", 0.2841, 0.4764, 0.0023], ["Si", 0.4755, 0.2613, 0.9991], ["Si", 0.78, 0.9878, 0.0118], ["Si", 0.4889, 0.7914, 0.0032], ["Si", 0.7784, 0.4768, 0.9877], ["O", 0.9213, 0.8191, 0.8566], ["Si", 0.934, 0.8654, 0.5888], ["O", 0.7867, 0.2611, 0.4696], ["Si", 0.6238, 0.0276, 0.7955], ["O", 0.8725, 0.5627, 0.8585], ["O", 0.0227, 0.3511, 0.606], ["O", 0.1955, 0.7215, 0.5613], ["Si", 0.2061, 0.8712, 0.5631], ["Ti", 0.6856, 0.2667, 0.7406], ["Si", 0.8445, 0.5521, 0.7505], ["O", 0.4993, 0.9396, 0.7218], ["O", 0.8828, 0.3678, 0.982], ["O", 0.9377, 0.7514, 0.6218], ["Si", 0.436, 0.9904, 0.6069], ["O", 0.5539, 0.5485, 0.6716], ["Ti", 0.2425, 0.7497, 0.8555], ["Si", 0.1365, 0.4307, 0.6224], ["Ti", 0.04, 0.2556, 0.8458], ["O", 0.0166, 0.9582, 0.9204], ["O", 0.4392, 0.0582, 0.6516], ["O", 0.3843, 0.6487, 0.6189], ["Si", 0.0205, 0.5535, 0.8627], ["O", 0.2627, 0.9148, 0.8439], ["O", 0.0613, 0.7804, 0.7005], ["Si", 0.4185, 0.8279, 0.7377], ["Si", 0.9858, 0.333, 0.7488], ["O", 0.5147, 0.1751, 0.9588], ["O", 0.5787, 0.299, 0.7812], ["O", 0.1339, 0.0596, 0.7295], ["O", 0.0204, 0.1809, 0.9599], ["Ti", 0.9863, 0.6664, 0.6682], ["O", 0.6105, 0.6184, 0.5836], ["O", 0.2684, 0.1103, 0.7966], ["O", 0.4727, 0.0949, 0.5728], ["Si", 0.8959, 0.9115, 0.8954], ["O", 0.6365, 0.6236, 0.8211], ["O", 0.2161, 0.0418, 0.9549], ["O", 0.8597, 0.8332, 0.5467], ["O", 0.1083, 0.1593, 0.8857], ["O", 0.3683, 0.745, 0.7], ["O", 0.4539, 0.9556, 0.4684], ["O", 0.6167, 0.3026, 0.5256], ["Ti", 0.6087, 0.4469, 0.8056], ["Si", 0.1939, 0.1643, 0.7577], ["O", 0.0771, 0.2458, 0.7819], ["O", 0.3061, 0.8849, 0.7657], ["Ti", 0.6178, 0.4941, 0.6219], ["Si", 0.9326, 0.5326, 0.5015], ["O", 0.8076, 0.4628, 0.5155], ["Si", 0.1399, 0.6445, 0.9392], ["O", 0.8635, 0.9798, 0.6092], ["O", 0.956, 0.4651, 0.7693], ["O", 0.7421, 0.524, 0.9407], ["O", 0.378, 0.8827, 0.9865], ["O", 0.5852, 0.9639, 0.9159], ["Si", 0.3697, 0.8557, 0.4933], ["O", 0.4987, 0.7411, 0.7679], ["O", 0.2783, 0.2552, 0.7298], ["O", 0.6528, 0.0909, 0.7503], ["O", 0.118, 0.1189, 0.436], ["O", 0.9134, 0.993, 0.6894], ["Ti", 0.0252, 0.931, 0.7235], ["Ti", 0.8497, 0.8214, 0.8044], ["Si", 0.7611, 0.3194, 0.5151], ["O", 0.7942, 0.8505, 0.9254], ["O", 0.3659, 0.3207, 0.5385], ["O", 0.9908, 0.4546, 0.4633], ["O", 0.6878, 0.0104, 0.6637], ["O", 0.5315, 0.8734, 0.6049], ["O", 0.2132, 0.488, 0.5846], ["O", 0.2274, 0.5484, 0.9625], ["O", 0.9733, 0.9378, 0.4644], ["O", 0.3032, 0.489, 0.7034], ["O", 0.7221, 0.4658, 0.7567], ["O", 0.4677, 0.4595, 0.4632], ["Si", 0.0922, 0.084, 0.9305], ["O", 0.4446, 0.7751, 0.5278], ["O", 0.8633, 0.2582, 0.7393], ["Ti", 0.56, 0.0705, 0.6915], ["O", 0.53, 0.3603, 0.6064], ["O", 0.8448, 0.0324, 0.8726], ["O", 0.5809, 0.766, 0.964], ["O", 0.7349, 0.8224, 0.461], ["O", 0.4569, 0.5111, 0.7952], ["Si", 0.7683, 0.1552, 0.8645], ["O", 0.6749, 0.1296, 0.8276], ["Ti", 0.8738, 0.8272, 0.4908], ["O", 0.6358, 0.7153, 0.8902], ["Ti", 0.3965, 0.6025, 0.6732], ["O", 0.0702, 0.4125, 0.8514], ["O", 0.0699, 0.9152, 0.5757], ["O", 0.0909, 0.5481, 0.6505], ["Ti", 0.865, 0.3071, 0.6063], ["O", 0.8761, 0.2528, 0.8502], ["O", 0.6204, 0.6244, 0.4349], ["Si", 0.8276, 0.0445, 0.6521], ["O", 0.6001, 0.2411, 0.6944], ["O", 0.112, 0.6498, 0.8385], ["O", 0.6906, 0.1895, 0.9053], ["O", 0.3032, 0.9225, 0.5975], ["O", 0.9138, 0.669, 0.4826], ["O", 0.7271, 0.0612, 0.9715], ["Ti", 0.4988, 0.2595, 0.5627], ["O", 0.8431, 0.1905, 0.6456], ["Si", 0.6458, 0.8249, 0.9232], ["Ti", 0.4867, 0.7291, 0.5816], ["O", 0.7048, 0.9031, 0.8013], ["O", 0.0546, 0.7298, 0.9675], ["O", 0.4808, 0.0003, 0.8083], ["O", 0.3775, 0.369, 0.984], ["O", 0.2494, 0.5438, 0.5076], ["O", 0.9561, 0.9126, 0.7738], ["O", 0.0796, 0.3597, 0.7112], ["O", 0.226, 0.7326, 0.9103], ["O", 0.2556, 0.9208, 0.5184], ["O", 0.1329, 0.6212, 0.4305], ["Si", 0.1706, 0.5803, 0.5481], ["O", 0.6173, 0.1148, 0.439], ["O", 0.8457, 0.6788, 0.7763], ["O", 0.8833, 0.8861, 0.9981], ["O", 0.7755, 0.439, 0.622], ["O", 0.2556, 0.302, 0.4602], ["O", 0.2243, 0.3387, 0.6492], ["Si", 0.495, 0.652, 0.8076], ["O", 0.8324, 0.2535, 0.5537], ["O", 0.8733, 0.5882, 0.702], ["O", 0.0472, 0.5638, 0.9117], ["O", 0.0256, 0.5511, 0.5403], ["O", 0.6499, 0.4254, 0.8611], ["Si", 0.624, 0.0958, 0.9376], ["Ti", 0.3358, 0.4086, 0.4922], ["Si", 0.2266, 0.3635, 0.6991], ["O", 0.3079, 0.7677, 0.459], ["Ti", 0.7174, 0.5637, 0.8833], ["Si", 0.3337, 0.977, 0.8049], ["O", 0.3934, 0.6976, 0.8412]]}, "definitions": "The barrier for holes is the channel's valence edge less the insulator's, and that for electrons is the insulator's conduction edge less the channel's. By our own rule, the glass's valence edge passes over one filled level for every 20 anions, which in oxides usually puts it 0.2 to 0.7 eV under the highest, and with nitrogen can put it further. Its conduction edge passes over up to as many empty levels that are spread over fewer than ten atoms.", "notes_on_the_results": {"why_null": "Most of this design's stacks have no gap, so charge can cross their interfaces and pin the line-up. The mean barriers are left null, as are those of each stack with no gap."}, "run_times": ["r²SCAN and HSE06 on the channel's crystal in our DFT code (8 atoms): 26 s on 16 vCPUs (Intel Xeon).", "melt, quench and vibrations of the glass with PET-MAD, 6 runs (111 atoms): 844 to 1,694 s each on 4 vCPUs (AMD EPYC, Intel Xeon).", "r²SCAN relaxation of the glass in our DFT code, 6 runs (111 atoms): 128 to 650 s each on 16 vCPUs (AMD EPYC).", "levels of the glass in our DFT code, once with HSE06 and twice with dielectric-dependent PBE0, 6 runs (111 atoms): 292 to 588 s each on 16 vCPUs (AMD EPYC, Intel Xeon).", "melt and quench of the insulator on the channel with PET-MAD, 10 runs (224 atoms): 912 to 1,207 s each on 16 vCPUs (AMD EPYC, Intel Xeon).", "r²SCAN relaxation of the stack in our DFT code, 10 runs (224 atoms): 100 to 303 s each on 16 vCPUs (AMD EPYC, Intel Xeon)."]}